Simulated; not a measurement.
{"formula": "ScMgNiIr", "space_group": "F-43m", "property": "plasma frequency and Fermi velocity", "method": {"name": "r²SCAN", "program": "The DFT code and BoltzTraP2 26.3.1", "known_error": "In our tests on 28 metals, its plasma frequencies missed the measured ones by 13% in the median and were mostly too high, most of all in the magnets Fe and FeSn, at 1.7 and 2.6 times the measured."}, "notes": ["BoltzTraP2 interpolated the bands from 286 irreducible k-points. The sums over the Fermi surface are at 300 K, without spin–orbit coupling. The plasma frequency is Drude's, unscreened. All electrons are taken to have one mean free path λ, which isn't calculated. Correlations that make electrons heavier are left out.", "These are the figures of the magnetic order that is given, and can change much with that order."], "caution": "The crystal's structure or ground state is in some doubt; see the notes after the results.", "values": {"plasma_frequency_eV": 4.03, "rms_fermi_velocity_1e5_m_per_s": 5.64, "resistivity_times_mean_free_path_1e-16_ohm_m2": 18.3, "spin_polarisation_of_current_percent": 15}, "structure": {"cell": {"a": 6.249}, "sites": [["Sc", "4a", 0, 0, 0], ["Mg", "4b", 0.5, 0.5, 0.5], ["Ni", "4c", 0.25, 0.25, 0.25], ["Ir", "4d", 0.75, 0.75, 0.75]], "relaxed_in": "r²SCAN", "starting_structure": "a calculated one from the Alexandria database"}, "ground_state": {"method": "r²SCAN", "program": "dft", "energy_above_hull_meV_per_atom": 67, "magnetic_order": "ferromagnetic", "kind_of_order_is_decided_in_this_method": false}, "notes_on_the_results": {"notes": ["The mean plasma frequency is 3.05 eV for the majority spin and 2.64 eV for the minority spin, which add in squares. In these sums the two spins have 0.19 and 0.11 states per eV and atom, with root-mean-square velocities of 5.40 and 6.02 × 10⁵ m/s. With one relaxation time, the current's spin polarisation is 15%, in favour of the majority spin.", "The remaining notes are on the crystal's structure and ground state.", "The magnetic order is undecided, since the lowest states are too close to rank with confidence. DFT often gives a metal weak moments that the real one lacks, so this one's may not be real."]}, "run_times": {"this_property": ["r²SCAN single point with band energies, 3 runs (4 atoms, 3,456 k-points, spin-polarised): from 14 s (bands at 120 k-points) to 44 s (bands at 56 k-points) on 4 vCPUs, summing to 98 s.", "r²SCAN single point with band energies, 2 runs (4 atoms, 3,456 k-points, bands at 320 k-points, spin-polarised): 9 to 15 s each on 16 vCPUs (AMD EPYC).", "BoltzTraP2, band interpolation and Boltzmann transport, 3 runs (4 atoms, 8 bands): from 14 s (56 irreducible k-points) to 19 s (286 irreducible k-points) on 4 vCPUs (AMD EPYC), summing to 50 s.", "Together these used 16 vCPU-minutes."]}}